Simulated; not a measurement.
{"material": "amorphous SiO₂/largely crystalline HfO₂ with an oxide layer of Na", "family": "dipole layers between amorphous silica and largely crystalline hafnia", "design": {"dopant": "Na", "codopant": null, "share": 50}, "added_cations_1e14_per_cm2": {"Na": 7.26}, "method": "Learned potentials made this structure. NEP89 quenched the two films, and PET-MAD relaxed them, and then, with every mass set to 25 u, melted the middle of the stack at 5000 K, held it at 3200 K for 4.5 ps, cooled it to 1400 K in 9 ps and then to 100 K, and relaxed it. r²SCAN at 500 eV (PAW, Γ point, dipole correction) then relaxed it for up to 12 steps, towards 0.12 eV/Å. Atoms tagged 0 stayed where the potentials put them, and those tagged 2 moved as one body. The undoped stacks' and crystalline oxides' values were calculated beforehand in the DFT code, with the same PAW files. A threshold shift is the vacuum step of a blank, which is the same stack with a layer of HfO₂, less this stack's.", "check_against_measurements": "This method missed its check: for six elements, differences between mean shifts were 0.32 V off, where 0.25 was allowed and predicting no change gives 0.44. That supports a large change's direction, and not its size. The other quantities are unchecked. No measured shift was compared for Na.", "limits": "There is no silicon channel, gate metal or fixed charge, and the layer was put at the interface by hand. The potentials have no explicit long-range electrostatics. PET-MAD's energies favour large dipoles more than r²SCAN's do, so it probably exaggerates differences between layers. The slab's free faces can set its gap. The melt's height is fixed by an assumed volume for each oxide, which the added thickness mostly repeats.", "note": "This is one small glass. Its step scatters from glass to glass by 0.6 to 1.2 V, depending on the layer, so only the mean of many is a prediction. A state's shares are as the DFT code divides it among the atoms, and another division would give other shares.", "zero_of_the_shifts": "The blank only adds HfO₂ to HfO₂, which should shift nothing, yet its vacuum step lies 0.26 ± 0.05 V from that of the stack with no layer, for an unknown cause. So the zero of these shifts is unsure by about that much, and those from the blank were mostly more negative than the measured ones.", "threshold_shift_of_all_cells_V": {"mean": -1.595, "standard_error": 0.097, "cells": 127, "mean_from_the_stack_with_no_layer": -1.33}, "r2SCAN": {"vacuum_step_hafnia_less_silica_eV": 1.386, "slab_gap_eV": 3.854, "highest_filled_state_shares": {"Si": 0.0, "O": 0.95, "Hf": 0.05, "Na": 0.0}, "lowest_empty_state_shares": {"Si": 0.28, "O": 0.67, "Hf": 0.01, "Na": 0.05}, "threshold_shift_V": -1.783, "largest_force_left_eV_per_angstrom": 0.083, "dopants": {"Na": {"effective_coordination_number": 4.71, "oxygen_bond_angstrom": 2.381, "share_of_its_oxygens_on_Si": 0.71, "share_of_its_oxygens_on_Hf": 0.68}}, "Si_O_Si_bridges": 38, "oxygens_on_one_Si": 20, "O_O_bonds": 0}, "structure_from_the_learned_potentials": {"cell_angstrom": [10.5, 10.5, 29.0], "elements": "Si O O Si Si Si Si O O Si Si O Si O O O O O O Si O O Si O O O O Si O Si O Si O O O O O O Si O O O Si O Si O Si Si O Si O Si Si O O Si O O O O O O O Si O Si O O O O O O O O O O Hf O O O O O O Hf Hf O Hf Hf Hf Hf O Hf O O Hf Hf Hf O O O O O O Hf Hf O O O O O O O Hf O O Hf O O O O O Hf O Hf O O O O O O O Hf O Hf O Hf Hf O O O Hf O Hf Hf Na O Na O Na Na Na Na Na O Na O", "tags": "111001111100101010001101100110101000101010111000011100101001101101110101111211211211111112111211211121221121112122111221211122121221121121112211111111111111", "positions_angstrom": [[0.305, 1.15, 12.654], [2.623, 4.132, 12.67], [3.954, 7.818, 11.386], [3.596, 3.694, 6.639], [5.059, 10.08, 8.459], [6.607, 6.725, 13.507], [0.768, 1.647, 15.811], [0.016, 10.08, 12.359], [9.517, 1.938, 12.133], [2.862, 7.737, 14.804], [6.963, 6.134, 8.226], [6.933, 4.547, 8.517], [10.484, 9.36, 10.891], [4.485, 0.013, 5.249], [3.916, 2.072, 13.274], [4.47, 0.942, 7.763], [1.622, 1.692, 11.878], [0.477, 1.61, 7.906], [4.698, 9.013, 7.311], [1.615, 8.083, 7.098], [1.955, 0.711, 16.436], [10.201, 5.806, 9.356], [4.222, 6.594, 6.592], [0.028, 4.281, 11.46], [8.077, 3.672, 10.811], [10.227, 4.294, 7.248], [6.672, 10.283, 8.626], [3.193, 9.146, 10.931], [6.266, 3.209, 14.056], [5.058, 1.201, 6.246], [7.56, 6.686, 12.133], [3.952, 9.093, 5.848], [10.168, 0.011, 9.764], [4.401, 7.62, 5.311], [2.312, 8.982, 5.889], [0.42, 6.954, 7.026], [2.416, 6.609, 13.716], [8.428, 6.353, 7.524], [4.468, 3.617, 9.757], [5.656, 6.439, 7.334], [1.574, 8.967, 10.639], [4.059, 3.789, 8.187], [2.927, 2.657, 12.148], [3.479, 2.629, 10.605], [7.288, 3.278, 9.447], [4.502, 2.638, 5.795], [7.608, 0.792, 7.727], [0.862, 3.185, 7.723], [8.03, 2.126, 8.598], [7.628, 7.827, 10.931], [1.562, 8.67, 15.186], [0.802, 4.952, 10.194], [9.959, 5.845, 7.765], [2.048, 3.235, 6.623], [9.258, 8.285, 10.843], [10.395, 0.1, 8.16], [7.083, 7.087, 9.564], [1.39, 3.783, 9.15], [3.802, 5.15, 5.991], [3.964, 9.778, 9.605], [3.586, 10.234, 12.038], [8.996, 0.065, 7.298], [8.822, 4.051, 13.47], [5.196, 2.045, 14.329], [0.916, 9.347, 7.899], [9.196, 3.53, 12.02], [5.841, 2.722, 9.891], [5.775, 0.554, 14.004], [6.688, 1.162, 6.411], [1.941, 5.922, 10.679], [2.917, 7.122, 7.507], [5.194, 6.015, 13.188], [9.805, 5.233, 19.042], [3.861, 5.276, 18.831], [2.298, 9.085, 17.911], [6.861, 0.126, 23.751], [3.428, 5.962, 12.027], [6.581, 8.265, 13.982], [8.791, 5.902, 22.111], [9.909, 9.718, 18.711], [4.887, 0.174, 17.388], [10.055, 3.862, 21.37], [6.173, 3.72, 19.256], [5.353, 9.488, 12.899], [3.108, 0.548, 18.187], [3.985, 8.767, 14.222], [3.121, 7.156, 18.148], [5.91, 5.716, 18.709], [0.4, 2.227, 20.343], [5.389, 5.702, 22.621], [9.433, 7.498, 20.005], [5.712, 2.17, 20.724], [7.152, 8.419, 19.758], [3.702, 9.294, 22.579], [5.876, 9.729, 18.967], [10.457, 5.778, 20.836], [7.728, 7.48, 21.405], [4.076, 10.2, 19.842], [7.559, 6.342, 17.881], [7.453, 9.595, 17.491], [6.773, 4.704, 23.595], [1.449, 6.192, 17.512], [0.493, 7.403, 21.875], [5.621, 9.745, 22.561], [0.398, 4.58, 17.579], [5.133, 7.733, 18.238], [7.535, 2.569, 21.661], [6.284, 6.052, 20.744], [4.555, 2.304, 15.799], [3.129, 7.635, 20.074], [2.113, 2.365, 21.496], [1.474, 3.535, 19.097], [2.865, 0.437, 21.324], [6.187, 7.773, 22.731], [9.731, 8.05, 16.579], [8.549, 7.972, 18.188], [1.052, 3.163, 16.118], [6.507, 0.158, 20.944], [4.747, 3.989, 21.598], [3.59, 7.045, 16.075], [3.635, 6.434, 23.123], [3.049, 4.045, 20.322], [10.018, 0.689, 16.331], [0.649, 9.374, 16.841], [8.67, 9.16, 22.022], [10.014, 0.694, 21.466], [1.629, 0.721, 19.585], [9.026, 2.289, 23.7], [9.376, 4.605, 16.248], [1.962, 5.528, 21.088], [4.582, 1.18, 22.147], [7.698, 4.137, 15.384], [6.043, 4.44, 16.784], [8.303, 0.818, 22.582], [4.09, 2.269, 19.134], [10.316, 9.232, 20.811], [8.428, 3.945, 22.796], [9.557, 2.161, 18.82], [7.511, 2.229, 16.556], [6.727, 1.277, 18.876], [2.585, 7.561, 21.879], [1.58, 9.492, 21.627], [8.486, 0.899, 17.758], [5.688, 2.558, 17.522], [8.292, 3.8, 19.545], [4.631, 4.947, 10.619], [6.298, 4.288, 12.115], [7.354, 5.979, 14.705], [5.545, 8.642, 16.05], [0.785, 4.653, 14.104], [4.346, 4.967, 15.273], [2.36, 1.105, 9.508], [9.077, 7.588, 14.573], [6.67, 9.051, 11.365], [2.801, 0.159, 14.279], [0.718, 1.387, 14.194]]}, "structure_after_r2SCAN": {"cell_angstrom": [10.5, 10.5, 29.0], "elements": "Si O O Si Si Si Si O O Si Si O Si O O O O O O Si O O Si O O O O Si O Si O Si O O O O O O Si O O O Si O Si O Si Si O Si O Si Si O O Si O O O O O O O Si O Si O O O O O O O O O O Hf O O O O O O Hf Hf O Hf Hf Hf Hf O Hf O O Hf Hf Hf O O O O O O Hf Hf O O O O O O O Hf O O Hf O O O O O Hf O Hf O O O O O O O Hf O Hf O Hf Hf O O O Hf O Hf Hf Na O Na O Na Na Na Na Na O Na O", "tags": "111001111100101010001101100110101000101010111000011100101001101101110101111211211211111112111211211121221121112122111221211122121221121121112211111111111111", "positions_angstrom": [[0.319, 1.066, 12.613], [2.62, 4.045, 12.589], [3.965, 7.74, 11.322], [3.596, 3.694, 6.639], [5.059, 10.08, 8.459], [6.638, 6.621, 13.49], [0.811, 1.421, 15.775], [0.012, 10.001, 12.319], [9.546, 1.878, 12.085], [2.88, 7.591, 14.76], [6.963, 6.134, 8.226], [6.933, 4.547, 8.517], [10.493, 9.298, 10.854], [4.485, 0.013, 5.249], [3.909, 1.985, 13.252], [4.47, 0.942, 7.763], [1.628, 1.602, 11.816], [0.477, 1.61, 7.906], [4.698, 9.013, 7.311], [1.615, 8.083, 7.098], [2.002, 0.492, 16.388], [10.201, 5.795, 9.351], [4.222, 6.594, 6.592], [0.028, 4.249, 11.441], [8.08, 3.638, 10.802], [10.227, 4.294, 7.248], [6.672, 10.283, 8.626], [3.203, 9.075, 10.907], [6.247, 3.104, 14.059], [5.058, 1.201, 6.246], [7.611, 6.624, 12.119], [3.952, 9.093, 5.848], [10.177, -0.013, 9.757], [4.401, 7.62, 5.311], [2.312, 8.982, 5.889], [0.42, 6.954, 7.026], [2.415, 6.479, 13.662], [8.428, 6.353, 7.524], [4.47, 3.552, 9.746], [5.656, 6.439, 7.334], [1.582, 8.918, 10.59], [4.059, 3.789, 8.187], [2.936, 2.56, 12.11], [3.498, 2.532, 10.564], [7.285, 3.274, 9.442], [4.502, 2.638, 5.795], [7.608, 0.792, 7.727], [0.862, 3.185, 7.723], [8.03, 2.126, 8.598], [7.652, 7.77, 10.93], [1.579, 8.509, 15.121], [0.804, 4.944, 10.196], [9.959, 5.845, 7.765], [2.048, 3.235, 6.623], [9.272, 8.227, 10.777], [10.395, 0.1, 8.16], [7.074, 7.067, 9.559], [1.39, 3.783, 9.15], [3.802, 5.15, 5.991], [3.964, 9.752, 9.591], [3.591, 10.147, 12.026], [8.996, 0.065, 7.298], [8.817, 3.956, 13.444], [5.189, 1.926, 14.311], [0.916, 9.347, 7.899], [9.214, 3.471, 11.997], [5.851, 2.673, 9.85], [5.785, 0.453, 13.95], [6.688, 1.162, 6.411], [1.947, 5.917, 10.655], [2.917, 7.122, 7.507], [5.224, 5.928, 13.132], [9.843, 4.947, 18.988], [3.945, 5.02, 18.763], [2.363, 8.829, 17.836], [6.941, -0.166, 23.689], [3.441, 5.887, 12.007], [6.597, 8.159, 13.958], [8.871, 5.61, 22.049], [9.978, 9.456, 18.65], [4.97, -0.082, 17.318], [10.135, 3.57, 21.307], [6.25, 3.467, 19.189], [5.367, 9.374, 12.886], [3.191, 0.282, 18.118], [3.997, 8.622, 14.162], [3.2, 6.906, 18.087], [5.992, 5.476, 18.663], [0.483, 1.937, 20.294], [5.469, 5.41, 22.558], [9.513, 7.214, 19.943], [5.78, 1.903, 20.682], [7.208, 8.116, 19.692], [3.782, 9.002, 22.517], [5.967, 9.466, 18.916], [10.534, 5.487, 20.782], [7.808, 7.188, 21.342], [4.163, 9.942, 19.764], [7.632, 6.082, 17.791], [7.531, 9.339, 17.445], [6.854, 4.412, 23.532], [1.534, 5.924, 17.462], [0.574, 7.111, 21.813], [5.701, 9.453, 22.498], [0.457, 4.337, 17.541], [5.202, 7.473, 18.157], [7.615, 2.277, 21.599], [6.368, 5.764, 20.683], [4.559, 2.117, 15.788], [3.21, 7.368, 20.011], [2.193, 2.073, 21.433], [1.542, 3.265, 19.034], [2.946, 0.145, 21.261], [6.267, 7.481, 22.669], [9.817, 7.79, 16.534], [8.624, 7.7, 18.133], [1.086, 2.933, 16.091], [6.587, -0.134, 20.881], [4.827, 3.697, 21.535], [3.626, 6.868, 15.998], [3.715, 6.142, 23.06], [3.127, 3.772, 20.243], [10.054, 0.461, 16.252], [0.682, 9.155, 16.826], [8.75, 8.868, 21.96], [10.094, 0.402, 21.404], [1.716, 0.448, 19.518], [9.106, 1.997, 23.638], [9.453, 4.426, 16.162], [2.042, 5.236, 21.026], [4.662, 0.888, 22.085], [7.72, 3.992, 15.405], [6.079, 4.23, 16.747], [8.383, 0.526, 22.519], [4.164, 2.011, 19.073], [10.399, 8.94, 20.765], [8.508, 3.653, 22.734], [9.626, 1.881, 18.756], [7.572, 2.043, 16.508], [6.799, 1.024, 18.818], [2.665, 7.269, 21.816], [1.66, 9.2, 21.565], [8.528, 0.668, 17.685], [5.743, 2.331, 17.494], [8.362, 3.501, 19.515], [4.647, 4.87, 10.611], [6.296, 4.161, 12.142], [7.359, 5.839, 14.677], [5.581, 8.455, 16.023], [0.81, 4.493, 14.16], [4.419, 4.808, 15.255], [2.317, 1.02, 9.543], [9.213, 7.26, 14.536], [6.703, 8.998, 11.352], [2.804, -0.002, 14.237], [0.763, 1.248, 14.145]]}, "run_times": ["melt and quench of 2 cells with the learned potential PET-MAD, 64 runs (156 atoms): 2,113 to 5,849 s each on 4 vCPUs (AMD EPYC, Intel Xeon).", "r²SCAN relaxation, 127 runs (156 atoms): 108 to 734 s each on 16 vCPUs (AMD EPYC, Intel Xeon).", "HSE06 single point, 4 runs (156 atoms): 373 to 751 s each on 16 vCPUs (AMD EPYC, Intel Xeon)."]}